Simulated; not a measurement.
{"formula": "Rb3RuF6", "space_group": "P-1", "property": "effective masses", "method": {"name": "r²SCAN without spin–orbit coupling or phonons, as the bare bands' conductivity masses, averaged over each edge's carriers at 300 K", "program": "Our DFT code and BoltzTraP2 26.3.1"}, "notes": ["A carrier's mass is the harmonic mean over directions.", "The distance to the next band is the least at one k-point, among the states within 0.1 eV of the edge.", "A density-of-states mass is that of one band with both spins which would hold as many carriers.", "The moments are held in their order, which a real crystal may have lost at 300 K. Another order, even of nearly the same energy, can halve or double a heavy mass.", "Values are capped at 50 mₑ. A heavier mass is only rough, and the interpolation's noise can make it far too light.", "Coordinates of k are in the reciprocal axes of the conventional cell.", "The remaining notes are on the crystal's structure and ground state.", "r²SCAN can choose the wrong magnetic order, or give one to a crystal that really has none."], "caution": "Some of these results are doubtful; see the notes after them.", "values": {"electron_mass_mₑ": 23, "electron_masses_by_direction_mₑ": {"at 8° from a": 14, "at 8° from [01−1]": 19, "at 6° from [1−1−1]": "over 50"}, "electron_density_of_states_mass_mₑ": 9.0, "effective_density_of_conduction_states_at_300_K_per_cm3": 6.8e+20, "conduction_bottom_at": "zone-boundary point k = (0, 0.5, 0.5)", "distance_to_the_next_conduction_band_of_its_spin_eV": 1.68, "distance_to_the_conduction_bottom_of_the_other_spin_eV": 1.54, "hole_mass_mₑ": "over 50", "hole_masses_by_direction_mₑ": {"at 10° from b": 37, "at 19° from [10−1]": "over 50", "at 19° from [1−11]": "over 50"}, "hole_density_of_states_mass_mₑ": 25, "effective_density_of_valence_states_at_300_K_per_cm3": 3.2e+21, "valence_top_at": "zone-boundary point k = (0, 0.5, 0.5)", "distance_to_the_next_valence_band_of_its_spin_eV": 0.0, "distance_to_the_valence_top_of_the_other_spin_eV": 0.38}, "structure": {"cell": {"a": 6.163, "b": 6.289, "c": 6.592, "alpha": 61.04, "beta": 62.5, "gamma": 62.08}, "sites": [["Rb", "1a", 0, 0, 0], ["Rb", "2i", 0.2574, 0.234, 0.2695], ["Ru", "1h", 0.5, 0.5, 0.5], ["F", "2i", 0.2082, 0.3645, 0.6466], ["F", "2i", 0.2745, 0.7676, 0.6695], ["F", "2i", 0.3825, 0.7402, 0.2081]], "relaxed_in": "r²SCAN", "starting_structure": "a calculated one from the Alexandria database"}, "ground_state": {"method": "r²SCAN", "program": "our DFT code", "energy_above_hull_meV_per_atom": 14, "magnetic_order": "ferromagnetic", "kind_of_order_is_decided_in_this_method": false}, "notes_on_the_results": {"notes": ["Electrons, whose edge lies at the zone-boundary point k = (0, 0.5, 0.5): 13.7 mₑ at 8° from a, 18.7 at 8° from [01−1] and 230 at 6° from [1−1−1], with a harmonic mean of 23.0. Their density-of-states mass, that of one band with both spins which would hold as many carriers as all their valleys do, is 9.03 mₑ. At the edge's own wavevector, the next band of its spin lies 1.76 eV higher. Among the states within 0.1 eV of the edge, that vertical distance falls to about 1.68 eV. The other spin's edge lies about 1.54 eV higher.", "Holes, whose edge lies at the zone-boundary point k = (0, 0.5, 0.5): 36.7 mₑ at 10° from b, 120 at 19° from [10−1] and 160 at 19° from [1−11], with a harmonic mean of 72. Their density-of-states mass, that of one band with both spins which would hold as many carriers as all their valleys do, is 25.1 mₑ. At the edge's own wavevector, the next band of its spin lies 0.02 eV lower. Among the states within 0.1 eV of the edge, that vertical distance falls to zero. The other spin's edge lies about 0.38 eV lower.", "The gap of these bands, 0.87 eV, is well under HSE06's, 2.74, so their edges may be other states than the real ones, or have other shapes.", "The remaining notes are on the crystal's structure and ground state.", "Only estimates put some other structures of this formula higher, so one may still be lower. They rest partly on a stored DFT result in VASP's r²SCAN+rVV10, shifted by a fit to the scale of our DFT code's r²SCAN, and partly on a structure that a learned potential relaxed, and DFT didn't.", "The magnetic order is undecided, since the lowest states are too close to rank with confidence.", "The gap depends on the order: in r²SCAN and on the same k-points, another state, with opposed spins and no net moment, has a gap that is 0.06 eV wider.", "Without a U, the gap in r²SCAN of a compound with moments on an open d shell can be several times too narrow.", "The ground state leaves out spin–orbit coupling, which is strong on Ru, and can change or remove the moments, and with them the order and any gap."], "on_the_method": {"known_error": "We have no test on magnets or on bands as narrow as its electrons' and holes', whose masses depend strongly on the functional, and whose real carriers often hop as small polarons."}}, "run_times": {"this_property": ["Our DFT code, r²SCAN single point with band energies, 5 runs (10 atoms, 210 k-points, spin-polarised): from 17 s (bands at 42 k-points) to 40 s (bands at 320 k-points) on 16 vCPUs, summing to 2.1 min.", "BoltzTraP2, band interpolation and Boltzmann transport (10 atoms, 5 bands, 186 irreducible k-points): 5 s on 4 vCPUs (Intel Xeon).", "Together these used 34 vCPU-minutes."]}}